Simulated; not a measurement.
{"formula": "K3Y3NpS8", "space_group": "R-3m", "property": "a calculation that gave no result", "of": {"calculation": "the phonons' Boltzmann equation", "settings": {"functional": "r2SCAN", "temperature": 300, "grain": 100}}, "method": {"name": "the phonons' Boltzmann equation, for the crystal as relaxed in r²SCAN+rVV10", "program": "dft"}, "notes": ["The remaining notes are on the crystal's structure and ground state.", "A partly filled 5f shell has several states in r²SCAN, and a calculation can end in one that is up to 0.1 eV per atom above the lowest, with another gap and another ranking of the magnetic orders.", "The ground state's moments on neptunium are the spins alone, without the orbital moments that spin–orbit coupling brings. The real moments on neptunium, and their order, may be quite different, or they may vanish.", "r²SCAN puts the filled 5f levels of neptunium too high and the empty ones too low, so the real gap may be much wider than r²SCAN's.", "r²SCAN+rVV10 can choose the wrong magnetic order, or give one to a crystal that really has none."], "structure": {"cell": {"a": 7.998, "c": 22.107}, "sites": [["K", "9d", 0.5, 0, 0.5], ["Y", "9e", 0.5, 0, 0], ["Np", "3a", 0, 0, 0], ["S", "6c", 0, 0, 0.2658], ["S", "18h", 0.1642, 0.8358, 0.0667]], "relaxed_in": "r²SCAN+rVV10", "starting_structure": "a calculated one from the Alexandria database"}, "ground_state": {"method": "r²SCAN+rVV10", "program": "dft", "energy_above_hull_meV_per_atom": 26, "magnetic_order": "antiferromagnetic"}, "notes_on_the_results": {"notes": ["The conductivity isn't settled, since in 1 of the first 2 pairs of displaced supercells the electrons settled with other magnetic moments than the crystal's at rest.", "The remaining notes are on the crystal's structure and ground state.", "The spins lie 8.0 Å or more apart and hardly couple, so they would be paramagnetic at all but the lowest temperatures."]}, "run_times": {"this_calculation": ["Drawing of randomly displaced supercells: 2 s on 4 vCPUs (Intel Xeon).", "r²SCAN+rVV10 single point, with its SCF unconverged, 2 runs (spin-polarised): 28 min (90 atoms, 4 k-points) and 52 min (150 atoms, 2 k-points) on 16 vCPUs (Intel Xeon).", "r²SCAN+rVV10 single point, 2 runs (spin-polarised): 49 min (90 atoms, 4 k-points) and 1.8 h (150 atoms, 2 k-points) on 32 vCPUs (Intel Xeon).", "r²SCAN+rVV10 single point, 2 runs (spin-polarised): 13 min (90 atoms, 4 k-points) and 16 min (150 atoms, 2 k-points) on 16 vCPUs (AMD EPYC).", "Together these used 112 vCPU-hours."]}}